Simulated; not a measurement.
{"material": "amorphous Y₀.₉La₀.₁O₁.₅ on 4H-SiC", "family": "amorphous insulators on GaN and silicon carbide", "design": {"channel": "4H-SiC", "host": "Y", "guest": "La", "share": 0.1, "nitrogen": 0}, "what": "one periodic stack of partly crystallised Y₀.₉La₀.₁O₁.₅ and 4H-SiC(0001), with two interfaces", "formula": "La4Y32C120H24O66Si120", "method": "Quenched from the melt with the learned potential PET-MAD, and partly relaxed in r²SCAN with the channel's inner planes held. The barriers use this stack's line-up, HSE06 edges for the channel, and dielectric-dependent PBE0 edges for the vibrating glass. The channel is two mirrored halves, whose backs are capped with hydrogen and face each other across a gap.", "check_against_measurements": {"summary": "Barriers for holes were compared with 18 photoemission values from three groups, mostly of simple oxides on GaN. A change of insulator within one group's values was 0.63 eV off, against 1.03 eV for predicting no change, but among the metal oxides alone it was hardly better than predicting no change. Barriers for electrons failed the same check (1.6 eV off, no better than no change), and oxynitrides, the interface's own dipole and the other properties are unchecked.", "properties": {"barrier for holes": {"bar": "missed, with an error in a change of 0.63 eV, where 0.5 was allowed and predicting no change gives 1.03", "least_change_taken_as_resolved": "0.65 eV"}}, "failed": {"barrier for electrons": "an error in a change of 1.63 eV, against a bar of 0.50 and 1.60 for predicting no change"}}, "known_limit": "Against 12 measured cases on GaN and SiC, ten of this method's conduction edges were within about 0.8 eV, as often high as low. MgO's was about 3 eV too low, and that of an oxide of Al and Ti 1.5 eV too high. So a change in the barrier for electrons between insulators was no better than predicting none.", "caveats": ["By our own rule, a cell is partly crystallised if its cations' strongest Bragg peak is over half a perfect crystal's. Glassy ones have 0.15 to 0.4 of it, and some lie between.", "The hybrid's gaps of these glasses can miss those of real films by about 2 eV either way. Silica's is 9.9 eV against a measured 8.9 (Afanas'ev and Stesmans, 2000), and MgO's barriers on GaN are 2.3 eV for holes and 0.1 for electrons, against a measured 1.2 and 2.8 (Supardan and colleagues, 2019)."], "caution": "Some of these results are doubtful; see the notes after them.", "quench_ps": 14.1, "partly_crystallised": true, "strongest_bragg_peak_of_the_cations": 0.515, "barriers_ev": {"electrons": -0.275, "holes": 2.7}, "r2scan_gap_at_one_k_point_ev": 2.083, "largest_force_left_ev_angstrom": 0.285, "structure_from_learned_potential": {"lattice_angstrom": [[9.228, 5.328, 0.0], [-9.228, 5.328, 0.0], [0.0, 0.0, 45.355]], "sites_fractional": [["Si", 0.0015, 0.5043, 0.6041], ["Si", 0.1708, 0.8317, 0.6037], ["Si", 0.9984, 0.9954, 0.604], ["Si", 0.1628, 0.332, 0.6045], ["Si", 0.3333, 0.6653, 0.6035], ["Si", 0.3272, 0.165, 0.6051], ["Si", 0.4977, 0.5006, 0.6051], ["Si", 0.6691, 0.8359, 0.605], ["Si", 0.4998, 0.0013, 0.6061], ["Si", 0.6639, 0.3337, 0.606], ["Si", 0.8307, 0.6663, 0.6028], ["Si", 0.8344, 0.1714, 0.6051], ["C", 0.1688, 0.667, 0.5894], ["C", 0.3346, 0.0016, 0.591], ["C", 0.1627, 0.1653, 0.5906], ["C", 0.3313, 0.4975, 0.5905], ["C", 0.501, 0.8355, 0.5914], ["C", 0.4971, 0.333, 0.5917], ["C", 0.6636, 0.667, 0.5903], ["C", 0.8343, 0.0022, 0.591], ["C", 0.665, 0.1674, 0.5915], ["C", 0.8306, 0.4985, 0.5906], ["C", 0.0017, 0.8314, 0.5901], ["C", 0.9998, 0.3357, 0.5905], ["Si", 0.1669, 0.6667, 0.5483], ["Si", 0.334, 0.0005, 0.5491], ["Si", 0.1659, 0.1665, 0.5489], ["Si", 0.3329, 0.4993, 0.5488], ["Si", 0.5004, 0.8342, 0.5492], ["Si", 0.4996, 0.3333, 0.5494], ["Si", 0.6656, 0.6666, 0.5488], ["Si", 0.8334, 0.0005, 0.5491], ["Si", 0.6661, 0.1667, 0.5494], ["Si", 0.8324, 0.4991, 0.5489], ["Si", 0.0005, 0.833, 0.5486], ["Si", 0.9999, 0.3336, 0.5489], ["C", 0.1667, 0.5, 0.5349], ["C", 0.3333, 0.8333, 0.5349], ["C", 0.1667, 1.0, 0.5349], ["C", 0.3333, 0.3333, 0.5349], ["C", 0.5, 0.6667, 0.5349], ["C", 0.5, 0.1667, 0.5349], ["C", 0.6667, 0.5, 0.5349], ["C", 0.8333, 0.8333, 0.5349], ["C", 0.6667, 1.0, 0.5349], ["C", 0.8333, 0.3333, 0.5349], ["C", 0.0, 0.6667, 0.5349], ["C", 0.0, 0.1667, 0.5349], ["Si", 0.1667, 0.5, 0.4932], ["Si", 0.3333, 0.8333, 0.4932], ["Si", 0.1667, 1.0, 0.4932], ["Si", 0.3333, 0.3333, 0.4932], ["Si", 0.5, 0.6667, 0.4932], ["Si", 0.5, 0.1667, 0.4932], ["Si", 0.6667, 0.5, 0.4932], ["Si", 0.8333, 0.8333, 0.4932], ["Si", 0.6667, 1.0, 0.4932], ["Si", 0.8333, 0.3333, 0.4932], ["Si", 0.0, 0.6667, 0.4932], ["Si", 0.0, 0.1667, 0.4932], ["C", 0.1667, 0.6667, 0.4793], ["C", 0.3333, 0.0, 0.4793], ["C", 0.1667, 0.1667, 0.4793], ["C", 0.3333, 0.5, 0.4793], ["C", 0.5, 0.8333, 0.4793], ["C", 0.5, 0.3333, 0.4793], ["C", 0.6667, 0.6667, 0.4793], ["C", 0.8333, 0.0, 0.4793], ["C", 0.6667, 0.1667, 0.4793], ["C", 0.8333, 0.5, 0.4793], ["C", 0.0, 0.8333, 0.4793], ["C", 0.0, 0.3333, 0.4793], ["Si", 0.1667, 0.6667, 0.4377], ["Si", 0.3333, 0.0, 0.4377], ["Si", 0.1667, 0.1667, 0.4377], ["Si", 0.3333, 0.5, 0.4377], ["Si", 0.5, 0.8333, 0.4377], ["Si", 0.5, 0.3333, 0.4377], ["Si", 0.6667, 0.6667, 0.4377], ["Si", 0.8333, 0.0, 0.4377], ["Si", 0.6667, 0.1667, 0.4377], ["Si", 0.8333, 0.5, 0.4377], ["Si", 0.0, 0.8333, 0.4377], ["Si", 0.0, 0.3333, 0.4377], ["C", 1.0, 0.5, 0.4239], ["C", 0.1667, 0.8333, 0.4239], ["C", 0.0, 0.0, 0.4239], ["C", 0.1667, 0.3333, 0.4239], ["C", 0.3333, 0.6667, 0.4239], ["C", 0.3333, 0.1667, 0.4239], ["C", 0.5, 0.5, 0.4239], ["C", 0.6667, 0.8333, 0.4239], ["C", 0.5, 1.0, 0.4239], ["C", 0.6667, 0.3333, 0.4239], ["C", 0.8333, 0.6667, 0.4239], ["C", 0.8333, 0.1667, 0.4239], ["Si", 1.0, 0.5, 0.3822], ["Si", 0.1667, 0.8333, 0.3822], ["Si", 0.0, 0.0, 0.3822], ["Si", 0.1667, 0.3333, 0.3822], ["Si", 0.3333, 0.6667, 0.3822], ["Si", 0.3333, 0.1667, 0.3822], ["Si", 0.5, 0.5, 0.3822], ["Si", 0.6667, 0.8333, 0.3822], ["Si", 0.5, 1.0, 0.3822], ["Si", 0.6667, 0.3333, 0.3822], ["Si", 0.8333, 0.6667, 0.3822], ["Si", 0.8333, 0.1667, 0.3822], ["C", 0.1667, 0.6667, 0.3682], ["C", 0.3333, 0.0, 0.3682], ["C", 0.1667, 0.1667, 0.3682], ["C", 0.3333, 0.5, 0.3682], ["C", 0.5, 0.8333, 0.3682], ["C", 0.5, 0.3333, 0.3682], ["C", 0.6667, 0.6667, 0.3682], ["C", 0.8333, 0.0, 0.3682], ["C", 0.6667, 0.1667, 0.3682], ["C", 0.8333, 0.5, 0.3682], ["C", 0.0, 0.8333, 0.3682], ["C", 0.0, 0.3333, 0.3682], ["H", 0.1667, 0.6667, 0.3447], ["H", 0.3333, 0.0, 0.3447], ["H", 0.1667, 0.1667, 0.3447], ["H", 0.3333, 0.5, 0.3447], ["H", 0.5, 0.8333, 0.3447], ["H", 0.5, 0.3333, 0.3447], ["H", 0.6667, 0.6667, 0.3447], ["H", 0.8333, 0.0, 0.3447], ["H", 0.6667, 0.1667, 0.3447], ["H", 0.8333, 0.5, 0.3447], ["H", 0.0, 0.8333, 0.3447], ["H", 0.0, 0.3333, 0.3447], ["Si", 0.0052, 0.5066, 0.0002], ["Si", 0.1668, 0.8403, 0.9985], ["Si", 0.9963, 0.003, 0.9985], ["Si", 0.1715, 0.3398, 0.9978], ["Si", 0.3364, 0.6717, 0.9998], ["Si", 0.3321, 0.1707, 0.9996], ["Si", 0.5075, 0.5058, 0.0002], ["Si", 0.6685, 0.8404, 0.0002], ["Si", 0.4986, 0.0051, 0.9988], ["Si", 0.6673, 0.336, 0.0011], ["Si", 0.8371, 0.6661, 0.9997], ["Si", 0.8339, 0.1712, 0.9989], ["C", 0.1702, 0.674, 0.0133], ["C", 0.3326, 0.0041, 0.0133], ["C", 0.165, 0.1701, 0.0127], ["C", 0.3371, 0.5043, 0.013], ["C", 0.5004, 0.8381, 0.0135], ["C", 0.5001, 0.3359, 0.014], ["C", 0.672, 0.6727, 0.0135], ["C", 0.8343, 0.0058, 0.0138], ["C", 0.6671, 0.1686, 0.0136], ["C", 0.836, 0.5013, 0.0145], ["C", 0.0004, 0.8374, 0.013], ["C", 0.0031, 0.3372, 0.0126], ["Si", 0.1674, 0.6684, 0.0552], ["Si", 0.333, 0.0005, 0.0551], ["Si", 0.166, 0.1673, 0.0548], ["Si", 0.3337, 0.5004, 0.0551], ["Si", 0.4999, 0.8342, 0.0553], ["Si", 0.4997, 0.3335, 0.0555], ["Si", 0.6678, 0.6678, 0.0553], ["Si", 0.8337, 0.0012, 0.0553], ["Si", 0.6667, 0.1666, 0.0553], ["Si", 0.8339, 0.5002, 0.0557], ["Si", 0.0002, 0.8343, 0.055], ["Si", 0.0005, 0.3336, 0.0549], ["C", 0.1667, 0.5, 0.0693], ["C", 0.3333, 0.8333, 0.0693], ["C", 0.1667, 1.0, 0.0693], ["C", 0.3333, 0.3333, 0.0693], ["C", 0.5, 0.6667, 0.0693], ["C", 0.5, 0.1667, 0.0693], ["C", 0.6667, 0.5, 0.0693], ["C", 0.8333, 0.8333, 0.0693], ["C", 0.6667, 1.0, 0.0693], ["C", 0.8333, 0.3333, 0.0693], ["C", 0.0, 0.6667, 0.0693], ["C", 0.0, 0.1667, 0.0693], ["Si", 0.1667, 0.5, 0.111], ["Si", 0.3333, 0.8333, 0.111], ["Si", 0.1667, 1.0, 0.111], ["Si", 0.3333, 0.3333, 0.111], ["Si", 0.5, 0.6667, 0.111], ["Si", 0.5, 0.1667, 0.111], ["Si", 0.6667, 0.5, 0.111], ["Si", 0.8333, 0.8333, 0.111], ["Si", 0.6667, 1.0, 0.111], ["Si", 0.8333, 0.3333, 0.111], ["Si", 0.0, 0.6667, 0.111], ["Si", 0.0, 0.1667, 0.111], ["C", 0.1667, 0.6667, 0.1249], ["C", 0.3333, 0.0, 0.1249], ["C", 0.1667, 0.1667, 0.1249], ["C", 0.3333, 0.5, 0.1249], ["C", 0.5, 0.8333, 0.1249], ["C", 0.5, 0.3333, 0.1249], ["C", 0.6667, 0.6667, 0.1249], ["C", 0.8333, 0.0, 0.1249], ["C", 0.6667, 0.1667, 0.1249], ["C", 0.8333, 0.5, 0.1249], ["C", 0.0, 0.8333, 0.1249], ["C", 0.0, 0.3333, 0.1249], ["Si", 0.1667, 0.6667, 0.1666], ["Si", 0.3333, 0.0, 0.1666], ["Si", 0.1667, 0.1667, 0.1666], ["Si", 0.3333, 0.5, 0.1666], ["Si", 0.5, 0.8333, 0.1666], ["Si", 0.5, 0.3333, 0.1666], ["Si", 0.6667, 0.6667, 0.1666], ["Si", 0.8333, 0.0, 0.1666], ["Si", 0.6667, 0.1667, 0.1666], ["Si", 0.8333, 0.5, 0.1666], ["Si", 0.0, 0.8333, 0.1666], ["Si", 0.0, 0.3333, 0.1666], ["C", 1.0, 0.5, 0.1803], ["C", 0.1667, 0.8333, 0.1803], ["C", 0.0, 0.0, 0.1803], ["C", 0.1667, 0.3333, 0.1803], ["C", 0.3333, 0.6667, 0.1803], ["C", 0.3333, 0.1667, 0.1803], ["C", 0.5, 0.5, 0.1803], ["C", 0.6667, 0.8333, 0.1803], ["C", 0.5, 1.0, 0.1803], ["C", 0.6667, 0.3333, 0.1803], ["C", 0.8333, 0.6667, 0.1803], ["C", 0.8333, 0.1667, 0.1803], ["Si", 1.0, 0.5, 0.2221], ["Si", 0.1667, 0.8333, 0.2221], ["Si", 0.0, 0.0, 0.2221], ["Si", 0.1667, 0.3333, 0.2221], ["Si", 0.3333, 0.6667, 0.2221], ["Si", 0.3333, 0.1667, 0.2221], ["Si", 0.5, 0.5, 0.2221], ["Si", 0.6667, 0.8333, 0.2221], ["Si", 0.5, 1.0, 0.2221], ["Si", 0.6667, 0.3333, 0.2221], ["Si", 0.8333, 0.6667, 0.2221], ["Si", 0.8333, 0.1667, 0.2221], ["C", 0.1667, 0.6667, 0.236], ["C", 0.3333, 0.0, 0.236], ["C", 0.1667, 0.1667, 0.236], ["C", 0.3333, 0.5, 0.236], ["C", 0.5, 0.8333, 0.236], ["C", 0.5, 0.3333, 0.236], ["C", 0.6667, 0.6667, 0.236], ["C", 0.8333, 0.0, 0.236], ["C", 0.6667, 0.1667, 0.236], ["C", 0.8333, 0.5, 0.236], ["C", 0.0, 0.8333, 0.236], ["C", 0.0, 0.3333, 0.236], ["H", 0.1667, 0.6667, 0.2596], ["H", 0.3333, 0.0, 0.2596], ["H", 0.1667, 0.1667, 0.2596], ["H", 0.3333, 0.5, 0.2596], ["H", 0.5, 0.8333, 0.2596], ["H", 0.5, 0.3333, 0.2596], ["H", 0.6667, 0.6667, 0.2596], ["H", 0.8333, 0.0, 0.2596], ["H", 0.6667, 0.1667, 0.2596], ["H", 0.8333, 0.5, 0.2596], ["H", 0.0, 0.8333, 0.2596], ["H", 0.0, 0.3333, 0.2596], ["Y", 0.094, 0.4983, 0.7444], ["O", 0.5651, 0.5813, 0.7159], ["O", 0.9863, 0.8662, 0.8978], ["Y", 0.8532, 0.6495, 0.8623], ["Y", 0.6598, 0.6639, 0.671], ["Y", 0.0106, 0.8073, 0.6673], ["Y", 0.3356, 0.3086, 0.8659], ["O", 0.1822, 0.8254, 0.6399], ["O", 0.4965, 0.0113, 0.9628], ["O", 0.5304, 0.7652, 0.8077], ["O", 0.9476, 0.0436, 0.8192], ["O", 0.8132, 0.6327, 0.8086], ["O", 0.6818, 0.2312, 0.9115], ["O", 0.5171, 0.9745, 0.8519], ["O", 0.2822, 0.951, 0.8009], ["O", 0.8247, 0.0775, 0.8977], ["Y", 0.4683, 0.1698, 0.6725], ["Y", 0.1119, 0.5527, 0.8608], ["O", 0.0179, 0.5191, 0.9642], ["O", 0.3359, 0.6703, 0.9631], ["O", 0.7679, 0.564, 0.905], ["Y", 0.1941, 0.6962, 0.9339], ["O", 0.8428, 0.6504, 0.964], ["Y", 0.9598, 0.0204, 0.8684], ["O", 0.011, 0.8928, 0.7764], ["La", 0.6066, 0.3802, 0.8077], ["Y", 0.1002, 0.1437, 0.6737], ["O", 0.1891, 0.5697, 0.6985], ["Y", 0.326, 0.7965, 0.6743], ["O", 0.6555, 0.3301, 0.6424], ["Y", 0.3921, 0.3732, 0.7405], ["O", 0.7499, 0.8404, 0.7544], ["O", 0.2791, 0.7461, 0.8877], ["O", 0.5254, 0.8006, 0.6919], ["Y", 0.3345, 0.5425, 0.8056], ["O", 0.0812, 0.742, 0.8486], ["Y", 0.5301, 0.7604, 0.7396], ["O", 0.3114, 0.158, 0.641], ["O", 0.5477, 0.7516, 0.9112], ["Y", 0.9532, 0.0526, 0.7423], ["O", 0.2076, 0.1547, 0.7535], ["O", 0.6715, 0.8541, 0.9644], ["La", 0.7725, 0.7585, 0.9297], ["O", 0.4395, 0.3957, 0.9068], ["Y", 0.7177, 0.2178, 0.7482], ["Y", 0.7846, 0.8306, 0.8043], ["Y", 0.3098, 0.4906, 0.6717], ["O", 0.0068, 0.5183, 0.6395], ["O", 0.9999, 0.9788, 0.6403], ["Y", 0.4964, 0.2515, 0.93], ["O", 0.8255, 0.6733, 0.6385], ["O", 0.3255, 0.1698, 0.9635], ["O", 0.4975, 0.0014, 0.6435], ["O", 0.5491, 0.9709, 0.7539], ["Y", 0.3898, 0.5285, 0.9336], ["O", 0.193, 0.0826, 0.8503], ["O", 0.34, 0.0586, 0.9053], ["O", 0.1313, 0.1942, 0.8997], ["O", 0.836, 0.182, 0.6409], ["Y", 0.4987, 0.9685, 0.8005], ["O", 0.5919, 0.3722, 0.755], ["Y", 0.5154, 0.7663, 0.8649], ["O", 0.357, 0.3431, 0.8084], ["Y", 0.2894, 0.9432, 0.8642], ["Y", 0.6471, 0.003, 0.9328], ["O", 0.307, 0.3045, 0.6954], ["O", 0.164, 0.8462, 0.9617], ["Y", 0.6907, 0.219, 0.8644], ["La", 0.7999, 0.6144, 0.7406], ["O", 0.1454, 0.5682, 0.8066], ["O", 0.8711, 0.4424, 0.7305], ["O", 0.6592, 0.1845, 0.6975], ["Y", 0.7011, 0.0205, 0.6734], ["Y", 0.1512, 0.0212, 0.9308], ["O", 0.4949, 0.509, 0.6418], ["O", 0.1002, 0.7098, 0.751], ["O", 0.5265, 0.2776, 0.8541], ["O", 0.7465, 0.7926, 0.8552], ["O", 0.9419, 0.2482, 0.7533], ["Y", 0.0056, 0.2571, 0.9271], ["O", 0.8321, 0.172, 0.9622], ["O", 0.0508, 0.4722, 0.9087], ["O", 0.8358, 0.6286, 0.6921], ["Y", 0.1686, 0.0975, 0.8028], ["O", 0.1598, 0.3279, 0.6412], ["O", 0.3329, 0.5395, 0.7559], ["Y", 0.0707, 0.7316, 0.7994], ["O", 0.0439, 0.9468, 0.7065], ["O", 0.3266, 0.5306, 0.8555], ["La", 0.8615, 0.4048, 0.6771], ["O", 0.3331, 0.6584, 0.6394], ["O", 0.1825, 0.3519, 0.9613], ["Y", 0.8369, 0.453, 0.9334], ["O", 0.3167, 0.9703, 0.6977], ["O", 0.8658, 0.4396, 0.8551], ["O", 0.6655, 0.3384, 0.9652], ["O", 0.6556, 0.1989, 0.7987], ["O", 0.5244, 0.5135, 0.9642], ["Y", 0.1974, 0.9437, 0.7393], ["O", 0.9042, 0.0989, 0.6975], ["O", 0.6799, 0.8422, 0.6412], ["O", 0.9855, 0.9995, 0.9622]]}, "structure_after_r2scan": {"lattice_angstrom": [[9.228, 5.328, 0.0], [-9.228, 5.328, 0.0], [0.0, 0.0, 45.355]], "sites_fractional": [["Si", 0.9999, 0.4998, 0.6048], ["Si", 0.1683, 0.8285, 0.6038], ["Si", 0.9997, 0.9937, 0.6037], ["Si", 0.1644, 0.3316, 0.6033], ["Si", 0.3319, 0.6604, 0.6035], ["Si", 0.3281, 0.1646, 0.6046], ["Si", 0.4973, 0.4969, 0.6041], ["Si", 0.6671, 0.8311, 0.6043], ["Si", 0.4966, 0.9952, 0.6051], ["Si", 0.6614, 0.329, 0.6057], ["Si", 0.8313, 0.6641, 0.6032], ["Si", 0.836, 0.1662, 0.6058], ["C", 0.1669, 0.6636, 0.5899], ["C", 0.3328, 0.9986, 0.591], ["C", 0.163, 0.1635, 0.5902], ["C", 0.3322, 0.4958, 0.5897], ["C", 0.4993, 0.831, 0.591], ["C", 0.4975, 0.3305, 0.5909], ["C", 0.6644, 0.6642, 0.5902], ["C", 0.8341, 0.9986, 0.5911], ["C", 0.6659, 0.1632, 0.5923], ["C", 0.8298, 0.4957, 0.5911], ["C", 0.001, 0.8293, 0.5901], ["C", 0.9981, 0.3322, 0.5906], ["Si", 0.1665, 0.666, 0.5486], ["Si", 0.3334, 0.9998, 0.549], ["Si", 0.1659, 0.166, 0.5487], ["Si", 0.3331, 0.4991, 0.5484], ["Si", 0.4999, 0.8332, 0.549], ["Si", 0.4997, 0.3329, 0.5491], ["Si", 0.6659, 0.6661, 0.5487], ["Si", 0.8336, 0.0001, 0.549], ["Si", 0.6666, 0.166, 0.5495], ["Si", 0.8323, 0.4987, 0.5491], ["Si", 0.0004, 0.8327, 0.5485], ["Si", 0.9993, 0.333, 0.5489], ["C", 0.1667, 0.5, 0.5349], ["C", 0.3333, 0.8333, 0.5349], ["C", 0.1667, 1.0, 0.5349], ["C", 0.3333, 0.3333, 0.5349], ["C", 0.5, 0.6667, 0.5349], ["C", 0.5, 0.1667, 0.5349], ["C", 0.6667, 0.5, 0.5349], ["C", 0.8333, 0.8333, 0.5349], ["C", 0.6667, 1.0, 0.5349], ["C", 0.8333, 0.3333, 0.5349], ["C", 0.0, 0.6667, 0.5349], ["C", 0.0, 0.1667, 0.5349], ["Si", 0.1667, 0.5, 0.4932], ["Si", 0.3333, 0.8333, 0.4932], ["Si", 0.1667, 1.0, 0.4932], ["Si", 0.3333, 0.3333, 0.4932], ["Si", 0.5, 0.6667, 0.4932], ["Si", 0.5, 0.1667, 0.4932], ["Si", 0.6667, 0.5, 0.4932], ["Si", 0.8333, 0.8333, 0.4932], ["Si", 0.6667, 1.0, 0.4932], ["Si", 0.8333, 0.3333, 0.4932], ["Si", 0.0, 0.6667, 0.4932], ["Si", 0.0, 0.1667, 0.4932], ["C", 0.1667, 0.6667, 0.4793], ["C", 0.3333, 0.0, 0.4793], ["C", 0.1667, 0.1667, 0.4793], ["C", 0.3333, 0.5, 0.4793], ["C", 0.5, 0.8333, 0.4793], ["C", 0.5, 0.3333, 0.4793], ["C", 0.6667, 0.6667, 0.4793], ["C", 0.8333, 0.0, 0.4793], ["C", 0.6667, 0.1667, 0.4793], ["C", 0.8333, 0.5, 0.4793], ["C", 0.0, 0.8333, 0.4793], ["C", 0.0, 0.3333, 0.4793], ["Si", 0.1667, 0.6667, 0.4377], ["Si", 0.3333, 0.0, 0.4377], ["Si", 0.1667, 0.1667, 0.4377], ["Si", 0.3333, 0.5, 0.4377], ["Si", 0.5, 0.8333, 0.4377], ["Si", 0.5, 0.3333, 0.4377], ["Si", 0.6667, 0.6667, 0.4377], ["Si", 0.8333, 0.0, 0.4377], ["Si", 0.6667, 0.1667, 0.4377], ["Si", 0.8333, 0.5, 0.4377], ["Si", 0.0, 0.8333, 0.4377], ["Si", 0.0, 0.3333, 0.4377], ["C", 1.0, 0.5, 0.4239], ["C", 0.1667, 0.8333, 0.4239], ["C", 0.0, 0.0, 0.4239], ["C", 0.1667, 0.3333, 0.4239], ["C", 0.3333, 0.6667, 0.4239], ["C", 0.3333, 0.1667, 0.4239], ["C", 0.5, 0.5, 0.4239], ["C", 0.6667, 0.8333, 0.4239], ["C", 0.5, 1.0, 0.4239], ["C", 0.6667, 0.3333, 0.4239], ["C", 0.8333, 0.6667, 0.4239], ["C", 0.8333, 0.1667, 0.4239], ["Si", 1.0, 0.5, 0.3822], ["Si", 0.1667, 0.8333, 0.3822], ["Si", 0.0, 0.0, 0.3822], ["Si", 0.1667, 0.3333, 0.3822], ["Si", 0.3333, 0.6667, 0.3822], ["Si", 0.3333, 0.1667, 0.3822], ["Si", 0.5, 0.5, 0.3822], ["Si", 0.6667, 0.8333, 0.3822], ["Si", 0.5, 1.0, 0.3822], ["Si", 0.6667, 0.3333, 0.3822], ["Si", 0.8333, 0.6667, 0.3822], ["Si", 0.8333, 0.1667, 0.3822], ["C", 0.1667, 0.6667, 0.3682], ["C", 0.3333, 0.0, 0.3682], ["C", 0.1667, 0.1667, 0.3682], ["C", 0.3333, 0.5, 0.3682], ["C", 0.5, 0.8333, 0.3682], ["C", 0.5, 0.3333, 0.3682], ["C", 0.6667, 0.6667, 0.3682], ["C", 0.8333, 0.0, 0.3682], ["C", 0.6667, 0.1667, 0.3682], ["C", 0.8333, 0.5, 0.3682], ["C", 0.0, 0.8333, 0.3682], ["C", 0.0, 0.3333, 0.3682], ["H", 0.1667, 0.6667, 0.3447], ["H", 0.3333, 0.0, 0.3447], ["H", 0.1667, 0.1667, 0.3447], ["H", 0.3333, 0.5, 0.3447], ["H", 0.5, 0.8333, 0.3447], ["H", 0.5, 0.3333, 0.3447], ["H", 0.6667, 0.6667, 0.3447], ["H", 0.8333, 0.0, 0.3447], ["H", 0.6667, 0.1667, 0.3447], ["H", 0.8333, 0.5, 0.3447], ["H", 0.0, 0.8333, 0.3447], ["H", 0.0, 0.3333, 0.3447], ["Si", 0.0016, 0.5038, 0.0008], ["Si", 0.1678, 0.8366, 0.9998], ["Si", 0.9998, 0.0058, 0.999], ["Si", 0.1711, 0.3376, 0.9992], ["Si", 0.3363, 0.669, 0.9999], ["Si", 0.3313, 0.1673, 0.9997], ["Si", 0.5065, 0.5049, 0.9999], ["Si", 0.6702, 0.8367, 0.0001], ["Si", 0.4995, 0.0038, 0.9989], ["Si", 0.6678, 0.3362, 0.0007], ["Si", 0.8383, 0.6694, 0.0009], ["Si", 0.832, 0.1697, 0.999], ["C", 0.1693, 0.6702, 0.0136], ["C", 0.3336, 0.0021, 0.0136], ["C", 0.167, 0.1699, 0.0134], ["C", 0.3371, 0.5031, 0.0134], ["C", 0.5016, 0.8365, 0.013], ["C", 0.4998, 0.3346, 0.0134], ["C", 0.6707, 0.6704, 0.014], ["C", 0.8346, 0.0048, 0.0134], ["C", 0.667, 0.1687, 0.0136], ["C", 0.8348, 0.5014, 0.0146], ["C", 0.003, 0.8395, 0.0134], ["C", 0.0017, 0.3352, 0.0128], ["Si", 0.1673, 0.6675, 0.0554], ["Si", 0.3333, 0.0002, 0.0552], ["Si", 0.1665, 0.167, 0.0552], ["Si", 0.3339, 0.5003, 0.0552], ["Si", 0.5001, 0.8339, 0.055], ["Si", 0.4996, 0.3333, 0.0553], ["Si", 0.6672, 0.6672, 0.0555], ["Si", 0.8337, 0.001, 0.0552], ["Si", 0.6667, 0.1666, 0.0552], ["Si", 0.8334, 0.4999, 0.0558], ["Si", 0.0008, 0.835, 0.0552], ["Si", 1.0, 0.333, 0.055], ["C", 0.1667, 0.5, 0.0693], ["C", 0.3333, 0.8333, 0.0693], ["C", 0.1667, 1.0, 0.0693], ["C", 0.3333, 0.3333, 0.0693], ["C", 0.5, 0.6667, 0.0693], ["C", 0.5, 0.1667, 0.0693], ["C", 0.6667, 0.5, 0.0693], ["C", 0.8333, 0.8333, 0.0693], ["C", 0.6667, 1.0, 0.0693], ["C", 0.8333, 0.3333, 0.0693], ["C", 0.0, 0.6667, 0.0693], ["C", 0.0, 0.1667, 0.0693], ["Si", 0.1667, 0.5, 0.111], ["Si", 0.3333, 0.8333, 0.111], ["Si", 0.1667, 1.0, 0.111], ["Si", 0.3333, 0.3333, 0.111], ["Si", 0.5, 0.6667, 0.111], ["Si", 0.5, 0.1667, 0.111], ["Si", 0.6667, 0.5, 0.111], ["Si", 0.8333, 0.8333, 0.111], ["Si", 0.6667, 1.0, 0.111], ["Si", 0.8333, 0.3333, 0.111], ["Si", 0.0, 0.6667, 0.111], ["Si", 0.0, 0.1667, 0.111], ["C", 0.1667, 0.6667, 0.1249], ["C", 0.3333, 0.0, 0.1249], ["C", 0.1667, 0.1667, 0.1249], ["C", 0.3333, 0.5, 0.1249], ["C", 0.5, 0.8333, 0.1249], ["C", 0.5, 0.3333, 0.1249], ["C", 0.6667, 0.6667, 0.1249], ["C", 0.8333, 0.0, 0.1249], ["C", 0.6667, 0.1667, 0.1249], ["C", 0.8333, 0.5, 0.1249], ["C", 0.0, 0.8333, 0.1249], ["C", 0.0, 0.3333, 0.1249], ["Si", 0.1667, 0.6667, 0.1666], ["Si", 0.3333, 0.0, 0.1666], ["Si", 0.1667, 0.1667, 0.1666], ["Si", 0.3333, 0.5, 0.1666], ["Si", 0.5, 0.8333, 0.1666], ["Si", 0.5, 0.3333, 0.1666], ["Si", 0.6667, 0.6667, 0.1666], ["Si", 0.8333, 0.0, 0.1666], ["Si", 0.6667, 0.1667, 0.1666], ["Si", 0.8333, 0.5, 0.1666], ["Si", 0.0, 0.8333, 0.1666], ["Si", 0.0, 0.3333, 0.1666], ["C", 1.0, 0.5, 0.1803], ["C", 0.1667, 0.8333, 0.1803], ["C", 0.0, 0.0, 0.1803], ["C", 0.1667, 0.3333, 0.1803], ["C", 0.3333, 0.6667, 0.1803], ["C", 0.3333, 0.1667, 0.1803], ["C", 0.5, 0.5, 0.1803], ["C", 0.6667, 0.8333, 0.1803], ["C", 0.5, 1.0, 0.1803], ["C", 0.6667, 0.3333, 0.1803], ["C", 0.8333, 0.6667, 0.1803], ["C", 0.8333, 0.1667, 0.1803], ["Si", 1.0, 0.5, 0.2221], ["Si", 0.1667, 0.8333, 0.2221], ["Si", 0.0, 0.0, 0.2221], ["Si", 0.1667, 0.3333, 0.2221], ["Si", 0.3333, 0.6667, 0.2221], ["Si", 0.3333, 0.1667, 0.2221], ["Si", 0.5, 0.5, 0.2221], ["Si", 0.6667, 0.8333, 0.2221], ["Si", 0.5, 1.0, 0.2221], ["Si", 0.6667, 0.3333, 0.2221], ["Si", 0.8333, 0.6667, 0.2221], ["Si", 0.8333, 0.1667, 0.2221], ["C", 0.1667, 0.6667, 0.236], ["C", 0.3333, 0.0, 0.236], ["C", 0.1667, 0.1667, 0.236], ["C", 0.3333, 0.5, 0.236], ["C", 0.5, 0.8333, 0.236], ["C", 0.5, 0.3333, 0.236], ["C", 0.6667, 0.6667, 0.236], ["C", 0.8333, 0.0, 0.236], ["C", 0.6667, 0.1667, 0.236], ["C", 0.8333, 0.5, 0.236], ["C", 0.0, 0.8333, 0.236], ["C", 0.0, 0.3333, 0.236], ["H", 0.1667, 0.6667, 0.2596], ["H", 0.3333, 0.0, 0.2596], ["H", 0.1667, 0.1667, 0.2596], ["H", 0.3333, 0.5, 0.2596], ["H", 0.5, 0.8333, 0.2596], ["H", 0.5, 0.3333, 0.2596], ["H", 0.6667, 0.6667, 0.2596], ["H", 0.8333, 0.0, 0.2596], ["H", 0.6667, 0.1667, 0.2596], ["H", 0.8333, 0.5, 0.2596], ["H", 0.0, 0.8333, 0.2596], ["H", 0.0, 0.3333, 0.2596], ["Y", 0.083, 0.4647, 0.7419], ["O", 0.5007, 0.534, 0.7063], ["O", 0.9795, 0.8265, 0.8996], ["Y", 0.8404, 0.6011, 0.8641], ["Y", 0.6563, 0.6548, 0.6697], ["Y", 0.0109, 0.8155, 0.6691], ["Y", 0.3292, 0.2737, 0.8675], ["O", 0.1738, 0.8215, 0.6403], ["O", 0.499, 0.0103, 0.9629], ["O", 0.5237, 0.7349, 0.8094], ["O", 0.934, 0.0042, 0.8211], ["O", 0.8052, 0.5933, 0.8097], ["O", 0.6621, 0.1847, 0.9109], ["O", 0.5044, 0.9454, 0.8511], ["O", 0.2716, 0.9144, 0.7979], ["O", 0.8194, 0.0313, 0.9009], ["Y", 0.4517, 0.1379, 0.6706], ["Y", 0.1104, 0.5182, 0.8638], ["O", 0.0058, 0.5111, 0.9647], ["O", 0.333, 0.6625, 0.9631], ["O", 0.7686, 0.5145, 0.9071], ["Y", 0.1771, 0.6711, 0.9358], ["O", 0.8516, 0.6699, 0.9655], ["Y", 0.952, 0.9786, 0.8706], ["O", 0.9946, 0.8544, 0.7783], ["La", 0.5889, 0.3501, 0.8046], ["Y", 0.0363, 0.153, 0.6694], ["O", 0.1754, 0.5508, 0.6981], ["Y", 0.2983, 0.7645, 0.6738], ["O", 0.6469, 0.3171, 0.6423], ["Y", 0.3617, 0.3458, 0.7389], ["O", 0.7322, 0.7916, 0.7546], ["O", 0.2678, 0.7159, 0.8896], ["O", 0.5032, 0.7822, 0.6917], ["Y", 0.327, 0.5126, 0.8071], ["O", 0.0687, 0.7055, 0.8504], ["Y", 0.5147, 0.7257, 0.7379], ["O", 0.3182, 0.1633, 0.6404], ["O", 0.5321, 0.7256, 0.9116], ["Y", 0.9442, 0.0055, 0.7419], ["O", 0.2091, 0.118, 0.7549], ["O", 0.6786, 0.8431, 0.9642], ["La", 0.7428, 0.7048, 0.9292], ["O", 0.4353, 0.3778, 0.9075], ["Y", 0.7195, 0.1763, 0.7455], ["Y", 0.7731, 0.7911, 0.806], ["Y", 0.3154, 0.4779, 0.6728], ["O", 0.0019, 0.506, 0.6405], ["O", 0.0032, 0.9814, 0.6405], ["Y", 0.4934, 0.2326, 0.9314], ["O", 0.8302, 0.6721, 0.6392], ["O", 0.3204, 0.1579, 0.9635], ["O", 0.4888, 0.9878, 0.6426], ["O", 0.5337, 0.9309, 0.7531], ["Y", 0.3661, 0.5022, 0.9332], ["O", 0.1867, 0.0444, 0.8502], ["O", 0.3353, 0.0421, 0.9047], ["O", 0.1278, 0.1551, 0.8996], ["O", 0.8459, 0.1661, 0.6428], ["Y", 0.4888, 0.9362, 0.7999], ["O", 0.578, 0.4043, 0.7558], ["Y", 0.509, 0.736, 0.8653], ["O", 0.3364, 0.3079, 0.8106], ["Y", 0.277, 0.9068, 0.8664], ["Y", 0.6324, 0.9696, 0.9332], ["O", 0.2198, 0.2756, 0.699], ["O", 0.1681, 0.8349, 0.963], ["Y", 0.6751, 0.1888, 0.8645], ["La", 0.819, 0.6112, 0.7424], ["O", 0.1437, 0.5415, 0.8112], ["O", 0.8557, 0.4081, 0.7312], ["O", 0.6456, 0.1647, 0.697], ["Y", 0.6706, 0.9925, 0.6725], ["Y", 0.1447, 0.9864, 0.9325], ["O", 0.4943, 0.5013, 0.6407], ["O", 0.0844, 0.6688, 0.7532], ["O", 0.5315, 0.2688, 0.8535], ["O", 0.7343, 0.7478, 0.8565], ["O", 0.9406, 0.213, 0.7504], ["Y", 0.0053, 0.2029, 0.9312], ["O", 0.8268, 0.1719, 0.9618], ["O", 0.0618, 0.4315, 0.9116], ["O", 0.8228, 0.6133, 0.6926], ["Y", 0.1554, 0.0633, 0.8039], ["O", 0.1626, 0.3311, 0.6395], ["O", 0.3183, 0.5143, 0.757], ["Y", 0.062, 0.6938, 0.8019], ["O", 0.0195, 0.8878, 0.7143], ["O", 0.3242, 0.503, 0.8569], ["La", 0.84, 0.4037, 0.6763], ["O", 0.3314, 0.6486, 0.6392], ["O", 0.1806, 0.3441, 0.9628], ["Y", 0.8376, 0.3898, 0.932], ["O", 0.2951, 0.9444, 0.6974], ["O", 0.8673, 0.3994, 0.8586], ["O", 0.6689, 0.3382, 0.9646], ["O", 0.6382, 0.1683, 0.7931], ["O", 0.5185, 0.5135, 0.9637], ["Y", 0.1978, 0.9098, 0.7424], ["O", 0.852, 0.0207, 0.6989], ["O", 0.6735, 0.8327, 0.6406], ["O", 0.001, 0.0198, 0.9623]]}, "definitions": "The barrier for holes is the channel's valence edge less the insulator's, and that for electrons is the insulator's conduction edge less the channel's. By our own rule, the glass's valence edge passes over one filled level for every 20 anions, which in oxides usually puts it 0.2 to 0.7 eV under the highest, and with nitrogen can put it further. Its conduction edge passes over up to as many empty levels that are spread over fewer than ten atoms.", "notes_on_the_results": {"caveats": ["Half or more of this design's stacks partly crystallised, so its mean barriers aren't those of a wholly amorphous insulator."]}, "run_times": ["r²SCAN and HSE06 on the channel's crystal (8 atoms): 8 s on 16 vCPUs (Intel Xeon).", "melt, quench and vibrations of the glass with PET-MAD, 6 runs (100 atoms): 885 to 1,551 s each on 4 vCPUs (AMD EPYC, Intel Xeon).", "r²SCAN relaxation of the glass in the DFT code, 6 runs (100 atoms): 104 to 495 s each on 16 vCPUs (AMD EPYC, Intel Xeon).", "levels of the glass in the DFT code, once with HSE06 and twice with dielectric-dependent PBE0, 6 runs (100 atoms): 211 to 516 s each on 16 vCPUs (AMD EPYC, Intel Xeon).", "melt and quench of the insulator on the channel with PET-MAD, 10 runs (270 atoms): 835 to 1,070 s each on 16 vCPUs (AMD EPYC, Intel Xeon).", "r²SCAN relaxation of the stack in the DFT code, 10 runs (366 atoms): 202 to 827 s each on 16 vCPUs (Intel Xeon)."]}